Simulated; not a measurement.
{"fragment": "Si2H6", "formula": "Si2H6", "covered_by": "F*, 25 in the cell, or 16.3 a nm²", "face": "NbSi₂(10-12)", "about": "Part of a network of reactions for the thermal atomic layer deposition of NbSi2 on itself. The slab was cut from the crystal at rev-vdW-DF2's lattice (a = 4.810, c = 6.607 Å), and is 7.6 Å thick, with its lowest 52% of atoms held and Si outermost. In rev-vdW-DF2 it had the lowest surface energy, by only 1 to 3%, of 24 endings of 6 low-index faces that aren't polar, each in its smallest cell, at chemical potentials midway between those of the film's equilibria with its two neighbouring solids. In rev-vdW-DF2's tests of this slab with Cl, CO and an adatom, a finer k-mesh than the energies' moved an energy of adsorption by up to 0.006 eV (0.5%), a wider cell (where the site was the same) by 0.01 eV (1.0%), and more held layers by 0.03 eV (2.5%), where the percentages are of those energies' mean size.", "method": "Plane-wave PAW DFT in our DFT code. rev-vdW-DF2 made the structures and vibrations, from starts that learned potentials proposed, and r²SCAN+rVV10, optB88-vdW and RPBE are single points on those structures. optB88-vdW is close kin to rev-vdW-DF2, so their agreement shows little. RPBE has no dispersion, so it binds large fragments too weakly, to the slab and to each other. A star marks what is adsorbed. Energies are electronic, with no zero-point energy unless they say so. PET-MAD ran with D3 dispersion. The slab is Nb27Si60, with its lowest 45 atoms held, in a cell of 1.53 nm² by 27.5 Å, with a dipole correction. Its k-mesh is 2×2 shifted for structures and 3×3 shifted for energies, which are extrapolated from a Gaussian smearing of 0.2 eV. Each energy had a search for lower electronic states. rev-vdW-DF2's also tested for a magnet, and the other methods have spin only where it found one. In a bond or a structure the slab's atoms are marked (s) and the layer's (l), and z is from the slab's highest atom under the layer alone. Atoms count as bonded within 1.22 times the sum of their covalent radii plus 0.1 Å, and hollows of different stacking aren't told apart. Wavenumbers are with the slab held still, so by the reduced mass the stretch of a bond to one of its atoms is too low, by up to about half where that atom is much the lighter. The layer is held still too, so the stretch of a heavy atom's bond to one of its light atoms can be several times too low. The layer's copies are spectators, and whatever the equation names is added to them. Every structure has that same count, which stay whole on the slab but are arranged anew, and its energy is taken against the layer alone, as its own search arranged it, which needn't be the lowest way. What is added can squeeze the spectators into the rest of a small cell, which can cost more than on a wide face at this coverage. Only a metal atom that is added, bare or in a complex, may bond to spectators, and not if one of its ligands is their like. Any other bond to one counts as another species, and so as another step. Whether such a layer would form, or last at a process's temperature, isn't tested here.", "the_layer_alone_in_rev-vdW-DF2": {"copies_by_their_bonds": {"F to 1 Si": 13, "F to 1 Nb and 1 Si": 10, "F to 2 Nb and 1 Si": 2}, "copies_under_a_slab_atom": 3, "it_rebuilds_the_face": "It moves atoms of the slab by up to about 1.6 Å."}, "known_errors": ["Against 9 binding energies of H, O and small molecules on Ru, Rh and Ir, derived from measurements, the mean absolute error was 0.33 eV (29% of the mean size) in rev-vdW-DF2, 0.49 (43%) in r²SCAN+rVV10, 0.33 (29%) in optB88-vdW and 0.29 (25%) in RPBE. In rev-vdW-DF2, all of them were too strong. RPBE's error is mostly that of NH₃ and two alkanes, which it binds too weakly or not at all. In rev-vdW-DF2, 7 differences between them of over 0.2 eV (0.61 on average) were 25% off, and 100% had the right sign. So rev-vdW-DF2 missed our pass mark (0.2 eV and 25%, with differences under 50% off and 85% right in sign). Trends between faces are barely tested. No measured case had a halogen, a precursor or a large ligand, or was on Mo or a compound.", "That check is of clean faces. Among spectators only two values were checked, water's binding among O on Ru and CO's barrier to burning among O on Rh (with 0.44 of a layer, against the measured 0.5), and the mean absolute error was 0.18 eV (20% of the mean size) in rev-vdW-DF2, 0.33 (37%) in r²SCAN+rVV10, 0.18 (21%) in optB88-vdW and 0.27 (30%) in RPBE. These are too few for a pass.", "A lower arrangement may exist. A fragment that is no step's reactant has seldom had such a start.", "Of 161 random states and tops on covered faces, a search twice as long from another seed found one lower by over 0.1 eV for 29 (18%), by 1.12 eV at most, and only a higher one for 25. It found one for 1 of the 2 that had none.", "In 14 random cases with no spin in the narrower cells, VASP's r²SCAN+rVV10 gave the saddles' heights over their two ends within 0.008 eV of this program's on average (1.0% of their mean size), and 0.04 eV at worst."], "search": "The learned potential PET-MAD relaxed 112 starts, and then 144 changes to the lowest. The starts brought the free molecule down onto the layer or into a hole in it, or took its poses from the clean face, so a lower form may lie behind a barrier. Some were set aside, as one of the slab's atoms left its site (37 starts); it broke up (16 starts). Another learned potential relaxed the lowest again. DFT relaxed 5 of the proposed structures.", "reaction": "Si2H6(g) → Si2H6*", "its_energy_eV": {"covered": {"rev-vdW-DF2": -0.31, "r²SCAN+rVV10": -0.34, "optB88-vdW": -0.45, "RPBE": 0.18, "range": "0.63 eV, 197% of their mean size (0.14 eV without RPBE)", "signs": "differ, but only by RPBE's"}, "clean": {"rev-vdW-DF2": -0.98, "r²SCAN+rVV10": -1.0, "optB88-vdW": -0.82, "RPBE": -0.14}}, "rise_from_the_clean_face_eV": {"rev-vdW-DF2": 0.66, "r²SCAN+rVV10": 0.66, "optB88-vdW": 0.37, "RPBE": 0.32, "range": "0.34 eV, 68% of their mean size (0.29 eV without RPBE)", "signs": "agree"}, "in_rev-vdW-DF2": {"bonded": "it lies clear of the slab", "bonded_on_the_clean_face": "Si to 2 Nb and 1 Si; H to 1 Nb (×2)", "bonds_to_the_slab_Å": "none, and the nearest contact is 3.52 Å", "own_bonds_Å": {"Si1–H2": 1.49, "Si1–H3": 1.49, "Si1–H4": 1.49, "Si1–Si5": 2.35, "Si5–H6": 1.49, "Si5–H7": 1.49, "Si5–H8": 1.49}, "bader_charge_e": 0.04, "bader_charges_e": {"Si1": 1.93, "H2": -0.64, "H3": -0.64, "H4": -0.64, "Si5": 1.95, "H6": -0.64, "H7": -0.64, "H8": -0.65}, "work_function_eV": {"the_layer_alone": 6.32, "with_it": 6.29}, "wavenumbers_cm-1": "35 40 56 62 79 132 217 362 377 417 610 616 816 889 911 914 927 928 2148 2155 2157 2159 2168 2168", "to_the_nearest_spectators_Å": ["H4–F(l) 2.75", "H4–F(l) 2.83", "H7–F(l) 2.84"], "structure_Å": "Si1 0.00 0.00 2.75; H2 1.33 -0.38 3.31; H3 -0.31 1.40 3.15; H4 0.10 -0.04 1.26; Si5 -1.67 -1.47 3.50; H6 -1.32 -2.88 3.14; H7 -2.98 -1.13 2.88; H8 -1.79 -1.37 4.98; F(l) 2.04 0.26 -0.67; F(l) -0.01 -1.39 -1.22; F(l) -4.14 0.10 0.60"}, "notes": ["Si2H6* is bound differently on the clean face (Si to 2 Nb and 1 Si; H to 1 Nb (×2)), so the two faces' values are of unlike states."], "doubts": ["Some of these results are doubtful; see the notes after them."], "notes_on_the_results": {"doubts": ["Si2H6*, with the layer, moves an atom of the slab by about 1.56 Å, so it doesn't simply lie on the face as that was cut.", "On PET-MAD 33 of 112 starts of Si2H6* broke up, so it may split where it reaches the slab, as most of those starts put it in a ready hole in the layer. Its state is only the lowest that stayed whole.", "In rev-vdW-DF2 2 of 4 starts of Si2H6* on the clean face didn't stay as they were. The lowest of those became SiH3SiH2* + H*, 0.05 eV above the given state, which may be short-lived.", "On PET-MAD 15 of 40 starts of Si2H6* on the clean face broke up, so it may split as it lands. Its state is only the lowest that stayed whole."]}, "run_times": ["a search for a fragment's layers with the learned potential PET-MAD (123 atoms): 4,929 s on 16 vCPUs (AMD EPYC).", "anneals by molecular dynamics, and relaxations with a learned potential, and not DFT (112 atoms): 161 s on one shared H100.", "relaxations with a learned potential, and not DFT, 2 runs (112 to 120 atoms): 2 s each on one shared H100.", "rev-vdW-DF2 relaxation of a slab in our DFT code, 9 runs (112 to 120 atoms): 68 to 800 s each on 16 vCPUs (AMD EPYC, Intel Xeon).", "rev-vdW-DF2 single point on a slab in our DFT code, with a search for lower electronic states, 4 runs (112 to 120 atoms): 45 to 873 s each on 16 vCPUs (AMD EPYC, Intel Xeon).", "a search for a fragment's poses with the learned potential PET-MAD (95 atoms): 325 s on 16 vCPUs (AMD EPYC).", "a search for a fragment's poses among spectators with the learned potential PET-MAD (120 atoms): 1,492 s on 16 vCPUs (AMD EPYC).", "r²SCAN+rVV10 single point on a slab in our DFT code, with a search for lower electronic states, 2 runs (112 to 120 atoms): 152 to 264 s each on 16 vCPUs (AMD EPYC, Intel Xeon).", "optB88-vdW single point on a slab in our DFT code, with a search for lower electronic states, 2 runs (112 to 120 atoms): 56 to 60 s each on 16 vCPUs (AMD EPYC).", "RPBE single point on a slab in our DFT code, with a search for lower electronic states, 2 runs (112 to 120 atoms): 42 s each on 16 vCPUs (AMD EPYC).", "rev-vdW-DF2 force constants of an adsorbate by finite differences in our DFT code, 2 runs (120 atoms): 443 to 1,262 s each on 16 vCPUs (AMD EPYC, Intel Xeon)."]}